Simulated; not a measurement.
{"formula": "Na2NpPuS4", "space_group": "P2/m", "property": "magnetic ordering temperature, exchange couplings and magnons", "method": {"name": "r²SCAN fit to collinear orders' energies, with a classical Monte Carlo", "program": "The DFT code and UppASD 6.0.2", "known_error": "Our tests had too few crystals with such spins to give its error."}, "notes": ["These values belong to the calculated collinear order, which may well not be the real one, and another order would have others.", "The couplings are from the energies of collinear orders, with the relaxed crystal held. 37 runs were made, in cells of up to 32 atoms. The k-meshes have 24 to 96 points.", "The Curie–Weiss temperature is much rougher than an ordering temperature, and can have the wrong sign where couplings compete.", "The remaining notes are on the crystal's structure and ground state.", "A partly filled 5f shell has several states in r²SCAN, and a calculation can end in one that is up to 0.1 eV per atom above the lowest, with another gap and another ranking of the magnetic orders.", "The ground state's moments on neptunium and plutonium are the spins alone, without the orbital moments that spin–orbit coupling brings. The real moments on neptunium and plutonium, and their order, may be quite different, or they may vanish.", "r²SCAN puts the filled 5f levels of neptunium and plutonium too high and the empty ones too low, so the real gap may be much wider than r²SCAN's.", "The ground state's two gaps alone don't show whether spin–orbit coupling has inverted the bands.", "With spin–orbit coupling a gap in r²SCAN is usually too narrow, unless the bands are inverted, so it needn't be nearer the real one than the gap without.", "r²SCAN can choose the wrong magnetic order, or give one to a crystal that really has none."], "caution": "Some of these results are doubtful; see the notes after them.", "values": {"curie_temperature_K": null}, "structure": {"cell": {"a": 7.068, "b": 4.11, "c": 7.007, "beta": 109.7}, "sites": [["Na", "1a", 0, 0, 0], ["Na", "1e", 0.5, 0.5, 0], ["Np", "1f", 0, 0.5, 0.5], ["Pu", "1g", 0.5, 0, 0.5], ["S", "2m", 0.2445, 0, 0.7322], ["S", "2n", 0.2564, 0.5, 0.2683]], "relaxed_in": "r²SCAN", "starting_structure": "a calculated one from the Alexandria database"}, "ground_state": {"method": "r²SCAN", "program": "dft", "energy_above_hull_meV_per_atom": 0, "magnetic_order": "ferromagnetic", "kind_of_order_is_decided_in_this_method": false}, "notes_on_the_results": {"notes": ["The fit is too poor for any of the figures below to be given as a value. Such a misfit comes from couplings of more than two spins, from orbitals that are filled differently in different orders, or from longer couplings than could be fitted.", "They are fitted to E = −Σ J e·e over pairs of unit vectors, so a positive J favours parallel spins. There are 7 couplings, out to 7.1 Å, which take in those of longer bonds. Of the couplings, 6 are too small to tell from none, and taken as none. The fit has no separate term for one bond within that reach, at 7.07 Å, so its coupling is either missing or taken in by others. The model lacks a coupling between spins two steps apart along a row of neighbours, at 8.2 Å. The fit misses the energies by 9.3 meV per spin, where those energies span 70 meV per spin. The spins are Np 4.0 and Pu 5.0 μB, by the orders' net moments. Spin–orbit coupling is left out, and the functional describes the f moments of Np and Pu badly, so what follows may be far from the truth.", "The chief couplings in meV, each with the first atom's number of such neighbours: Np–Pu +9.0 (4 at 4.09 Å).", "All of one atom's couplings add up to: Np +35.8, Pu +35.8 meV.", "In the model this order is stable against every small turn, so no spiral, canting or other order lies lower.", "In a classical Monte Carlo (UppASD) it orders at 59 K, against 139 K in mean field. In one direction its order has next to no stiffness, since its layers or chains are hardly coupled or since couplings cancel, and a lone layer or chain of such spins never quite orders. So the Monte Carlo's figure is only an estimate: the temperature at which the order spreads across the finite sample that was simulated, or across one of its layers. Whether and where the real crystal orders would depend on its anisotropy and on quantum fluctuations, which are left out. The Curie–Weiss temperature is +135 K for these classical spins.", "Magnons, by UppASD's linear spin-wave theory without anisotropy: their band is 32 meV wide, and some spins twist almost freely, at least in one direction, so no stiffness is given for the long waves.", "With the same couplings, quantum spins that all had one S would have mean-field and Curie–Weiss temperatures (S + 1)/S times as large as these classical ones. But the model's moments differ in size, and if the real spins do too, no such factor holds.", "The remaining notes are on the crystal's structure and ground state.", "The magnetic order is undecided, since the lowest states are too close to rank with confidence."]}, "run_times": {"this_property": ["r²SCAN single point, 35 runs (spin-polarised): from 43 s (16 atoms, 48 k-points) to 19 min (32 atoms, 32 k-points) on 16 vCPUs, summing to 4.5 h.", "r²SCAN single point, 2 runs (8 atoms, 96 k-points, spin-polarised): 4.8 to 4.9 min each on 4 vCPUs (Intel Xeon).", "UppASD, classical Heisenberg Monte Carlo temperature scan with the model's ground state and spin waves (2 spins and 4 couplings per cell, supercells of some thousands of spins): 19 s on 16 vCPUs (Intel Xeon).", "Together these used 72 vCPU-hours."]}}